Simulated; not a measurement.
{"formula": "HoNiGa", "space_group": "Pnma", "property": "Bader charges", "method": {"name": "r²SCAN, with Bader's analysis of the density", "program": "our DFT code", "known_error": "In our tests on ten compounds of lanthanides with 4f in the core, our DFT code's charge on the lanthanide was 0.03 to 0.08 e higher than VASP's, and no other element's differed by more."}, "notes": ["A Bader charge is not an oxidation state: in a salt it's usually smaller, and in an alloy it also counts how the atoms share the space.", "Our own script averages the atoms' charges, and gives any maximum of the density on a bond between two like atoms of a non-metal or metalloid to those atoms.", "Electrons between the atoms, as in an electride, count as an atom's unless the density has a maximum there.", "The remaining notes are on the crystal's structure and ground state.", "Ho is calculated as trivalent, with its 4f electrons held in the core, so their moment and levels are left out. Its PAW file is pslibrary's, regenerated with an added f projector that was set by agreement with VASP."], "caution": "The crystal's structure or ground state is in some doubt; see the notes after the results.", "values": {"mean_charges_e": {"Ho": 1.5, "Ni": -0.97, "Ga": -0.53}, "mean_basin_volumes_Å3": {"Ho": 16.1, "Ni": 17.8, "Ga": 18.3}}, "structure": {"cell": {"a": 6.794, "b": 4.254, "c": 7.221}, "sites": [["Ho", "4c", 0.0182, 0.25, 0.1966], ["Ni", "4c", 0.292, 0.25, 0.9067], ["Ga", "4c", 0.1774, 0.25, 0.579]], "relaxed_in": "r²SCAN", "starting_structure": "a measured one from the Crystallography Open Database"}, "ground_state": {"method": "r²SCAN", "program": "our DFT code", "energy_above_hull_meV_per_atom": 0, "magnetic_order_without_4f_moments": "none"}, "notes_on_the_results": {"notes": ["The remaining notes are on the crystal's structure and ground state.", "Learned potentials relaxed some other structures of this formula and put them higher, and DFT didn't calculate them, so one may still be lower."]}, "run_times": {"this_property": ["Our DFT code, r²SCAN single point with Bader charges (12 atoms, 400 k-points): 66 s on 4 vCPUs (AMD EPYC)."]}}